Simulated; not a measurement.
{"formula": "DyCu3Mn4O12", "space_group": "Im-3", "property": "electric field gradients and quadrupole couplings", "method": {"name": "r²SCAN+U (U = 3 eV on Cu and 1.7 eV on Mn)", "program": "our DFT code", "known_error": "In our tests on 74 crystals, none a known magnet or with a U, 83 quadrupole couplings lay typically 10% from the measured ones, but small ones can be far off, and in four salts with nearly degenerate d orbitals Fe's Mössbauer splittings were mostly 1.6 to 3 times too large."}, "notes": ["The gradients are for atoms at rest. Vzz is the tensor's principal value of largest size. A coupling is the size of eQVzz/h, for the isotope's tabulated quadrupole moment Q (Stone, IAEA, INDC(NDS)-0833, 2021).", "The gradients are those of the magnetic state, whose order, uneven filling of the orbitals or slight distortion can give a site a gradient or an asymmetry that the structure's symmetry forbids. Where it makes a site's atoms differ, the largest is given. An NQR line leaves out the hyperfine field of that order, which would split it.", "In our tests on five metals of lanthanides with 4f in the core, each relaxed in both codes, our DFT code's and VASP's gradients at atoms other than the lanthanide and Pt differed by up to a quarter, and small ones and their asymmetries by more.", "Any hyperfine field from the 4f moments of Dy is left out.", "The remaining notes are on the crystal's structure and ground state.", "Dy is calculated as trivalent, with its 4f electrons held in the core, so their moment and levels are left out. Its PAW file is pslibrary's, regenerated with an added f projector that was set by agreement with VASP.", "r²SCAN+U can choose the wrong magnetic order, or give one to a crystal that really has none."], "caution": "Some of these results are doubtful; see the notes after them.", "structure": {"cell": {"a": 7.256}, "sites": [["Dy", "2a", 0, 0, 0], ["Cu", "6b", 0, 0.5, 0.5], ["Mn", "8c", 0.25, 0.25, 0.25], ["O", "24g", 0, 0.178, 0.297]], "relaxed_in": "r²SCAN+U (U = 3 eV on Cu and 1.7 eV on Mn)", "starting_structure": "a calculated one from the Materials Project"}, "values": {"sites": {"Dy": {"Vzz_1e21_V_per_m2": 0.0}, "Cu": {"Vzz_1e21_V_per_m2": -9.24, "asymmetry": 0.29, "Vzz_axis": "along ⟨100⟩", "isotope": "63Cu", "quadrupole_coupling_size_MHz": 49.2, "highest_NQR_line_MHz": 24.9}, "Mn": {"Vzz_1e21_V_per_m2": -1.3, "asymmetry": 0.0, "isotope": "55Mn", "quadrupole_coupling_size_MHz": 10.4, "highest_NQR_line_MHz": 3.12}, "O": {"Vzz_1e21_V_per_m2": -7.94, "asymmetry": 0.88, "isotope": "17O", "quadrupole_coupling_size_MHz": 4.91, "highest_NQR_line_MHz": 1.32}}}, "ground_state": {"method": "r²SCAN+U", "program": "our DFT code", "energy_above_hull_meV_per_atom": 4, "magnetic_order_without_4f_moments": "ferrimagnetic"}, "notes_on_the_results": {"notes": ["By Löwdin's projections, Cu's d orbitals hold 9.30 electrons, and dxy + dx²−y² − (dxz + dyz)/2 − dz² is −0.61, with z along the axis of Vzz. These counts move charge from anions to cations, so they compare only between sites with like neighbours, and to about 0.03 electron. A positive imbalance makes Vzz more positive, but uneven p orbitals, which aren't counted, often outweigh it.", "At Mn and O, a coarser mesh of k-points may change the gradient by up to a quarter, or by 0.04 × 10²¹ V/m² where it is small.", "Where the asymmetry is near 1, Vzz's sign and axis say little.", "The remaining notes are on the crystal's structure and ground state.", "The electrons with a U may settle in several states, and this is the lowest that a search found in this cell.", "The ground state's Fermi level lies about 0.6 eV above a gap of about 0.4 eV, with 1 electron between them for every 20 atoms.", "The crystal comes out as a metal with its U, which suits insulators: a U favours moments, and an order of charges or orbitals that would open a gap can be missed."]}, "run_times": {"this_property": ["Our DFT code, r²SCAN+U single point with electric field gradients, 2 runs (20 atoms, spin-polarised): 18 s (8×8×8 k-mesh) and 30 s (10×10×10 k-mesh) on 16 vCPUs (AMD EPYC).", "Our DFT code, r²SCAN+U single point (20 atoms, 8×8×8 k-mesh, spin-polarised): 30 s on 16 vCPUs (AMD EPYC).", "Together these used 21 vCPU-minutes."]}}